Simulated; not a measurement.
{"formula": "CaYIn2", "space_group": "P4/mmm", "property": "plasma frequency and Fermi velocity", "method": {"name": "r²SCAN", "program": "The DFT code and BoltzTraP2 26.3.1", "known_error": "In our tests on 28 metals, its plasma frequencies missed the measured ones by 13% in the median and were mostly too high, most of all in the magnets Fe and FeSn, at 1.7 and 2.6 times the measured."}, "notes": ["BoltzTraP2 interpolated the bands from 441 irreducible k-points. The sums over the Fermi surface are at 300 K, without spin–orbit coupling. The plasma frequency is Drude's, unscreened. All electrons are taken to have one mean free path λ, which isn't calculated. Correlations that make electrons heavier are left out."], "structure": {"cell": {"a": 5.391, "c": 3.747}, "sites": [["Ca", "1a", 0, 0, 0], ["Y", "1c", 0.5, 0.5, 0], ["In", "2e", 0, 0.5, 0.5]], "relaxed_in": "r²SCAN", "starting_structure": "a calculated one from the Alexandria database"}, "values": {"plasma_frequency_eV": 4.68, "rms_fermi_velocity_1e5_m_per_s": 7.19, "resistivity_times_mean_free_path_1e-16_ohm_m2": 17.0, "lowest_plasma_frequency_eV": 4.66, "highest_plasma_frequency_eV": 4.72, "resistivity_times_mean_free_path_along_best_axis_1e-16_ohm_m2": 16.7, "resistivity_times_mean_free_path_along_worst_axis_1e-16_ohm_m2": 17.6}, "ground_state": {"method": "r²SCAN", "program": "dft", "energy_above_hull_meV_per_atom": 11, "magnetic_order": "none"}, "notes_on_the_results": {"notes": ["The plasma frequency is 4.66 eV in the ab plane and 4.72 along c, with a root mean square of 4.68. On their own k-mesh, these sums have 0.44 states per eV and atom at the Fermi level.", "The resistivity times λ is 16.7 × 10⁻¹⁶ Ω m² in the ab plane and 17.6 along c, with a harmonic mean of 17.0."]}, "run_times": {"this_property": ["r²SCAN single point with band energies, 5 runs (4 atoms, 400 k-points): from 8 s (bands at 80 k-points) to 17 s (bands at 320 k-points) on 4 vCPUs (AMD EPYC), summing to 61 s.", "BoltzTraP2, band interpolation and Boltzmann transport, 3 runs (4 atoms, 4 bands): from 7 s (80 irreducible k-points) to 7 s (441 irreducible k-points) on 4 vCPUs (AMD EPYC), summing to 21 s.", "Together these used 5.5 vCPU-minutes."]}}